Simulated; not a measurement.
{"formula": "AgBi2VO6", "space_group": "R3", "property": "phonon spectrum", "method": {"name": "harmonic phonons by finite displacements in r²SCAN", "program": "Our DFT code for the forces and phonopy 4.13 for the interpolation, with our own scripts for the force constants and sums", "known_error": "In our tests of r²SCAN, 11 of 136 crystals with a measured structure had an imaginary mode, and in 7 crystals whose lowest mode was at 20i to 73i cm⁻¹, VASP's lay within 9 cm⁻¹ of it."}, "notes": ["The force constants are from frozen waves at 4 distinct wavevectors, on a superlattice that is at least 11 Å across.", "The LO–TO splitting is from Born charges and ε∞ found by perturbation theory in our DFT code with r²SCAN.", "The optical frequencies at Γ are without the shift of the longitudinal modes.", "The zone's boundary is listed only where a wave doubles the cell.", "The dispersion's lines are in the reciprocal axes of the conventional cell, and run from Γ up to the wave that doubles the primitive cell. A point with * is interpolated, which is least sure for the lowest branches, and can make a real mode imaginary. At ζ = 0 the longitudinal modes have their shift for that direction.", "A negative frequency is an imaginary one.", "Wavevectors q are in the reciprocal axes of the conventional cell.", "The vibrations are calculated without spin–orbit coupling, which can shift them with such heavy atoms.", "The remaining notes are on the crystal's structure and ground state.", "r²SCAN puts Cu's and Ag's filled d levels too high, so such a compound's gap is typically 0.8 to 1.5 eV too narrow, and can close.", "With spin–orbit coupling a gap in r²SCAN is usually too narrow, so it needn't be nearer the real one than the gap without."], "caution": "Some of these results are doubtful; see the notes after them.", "values": {"has_imaginary_modes": true, "most_imaginary_frequency_cm-1": -42, "most_imaginary_at": "q = (0, 1/2, 1)", "highest_frequency_cm-1": 741, "optical_frequencies_at_gamma_cm-1": [47, 83, 83, 98, 118, 118, 135, 135, 173, 199, 200, 200, 270, 270, 276, 359, 359, 413, 430, 430, 444, 461, 461, 582, 618, 618, 721], "highest_longitudinal_frequency_at_gamma_cm-1": 740, "frequencies_at_zone_boundary_cm-1": {"q = (0, 1/2, 1)": [-42, 19, 41, 55, 64, 71, 92, 104, 115, 123, 147, 156, 179, 221, 225, 272, 289, 329, 340, 356, 408, 413, 446, 459, 472, 522, 564, 626, 684, 728], "q = (1/2, 0, 1/2)": [-23, 35, 41, 59, 66, 71, 96, 109, 116, 124, 136, 167, 179, 220, 231, 272, 288, 319, 350, 359, 398, 420, 426, 449, 476, 518, 536, 639, 704, 724], "q = (0, 0, 3/2)": [39, 42, 42, 61, 61, 70, 106, 106, 109, 133, 133, 183, 198, 201, 201, 261, 261, 313, 359, 359, 419, 419, 446, 464, 464, 496, 602, 622, 622, 741]}, "dispersion_cm-1": {"(ζ, 0, 0)": {"ζ = 0": [0, 0, 0, 47, 83, 85, 98, 118, 121, 135, 167, 173, 199, 200, 239, 270, 276, 308, 359, 376, 413, 430, 437, 444, 461, 481, 582, 618, 721, 728], "ζ = 3/4*": [24, 34, 44, 58, 66, 82, 96, 103, 117, 135, 149, 164, 190, 207, 239, 269, 281, 301, 337, 376, 405, 418, 433, 465, 475, 507, 558, 624, 676, 734], "ζ = 3/2": [-42, 19, 41, 55, 64, 71, 92, 104, 115, 123, 147, 156, 179, 221, 225, 272, 289, 329, 340, 356, 408, 413, 446, 459, 472, 522, 564, 626, 684, 728]}, "(ζ, ζ, 0)": {"ζ = 0": [0, 0, 0, 47, 83, 85, 98, 118, 121, 135, 167, 173, 199, 200, 239, 270, 276, 308, 359, 376, 413, 430, 437, 444, 461, 481, 582, 618, 721, 728], "ζ = 1/3*": [32, 45, 48, 59, 67, 73, 88, 112, 116, 130, 132, 165, 189, 213, 229, 286, 292, 305, 342, 358, 405, 414, 425, 439, 488, 524, 545, 659, 675, 725], "ζ = 1/2": [-42, 19, 41, 55, 64, 71, 92, 104, 115, 123, 147, 156, 179, 221, 225, 272, 289, 329, 340, 356, 408, 413, 446, 459, 472, 522, 564, 626, 684, 728]}, "(0, 0, ζ)": {"ζ = 0": [0, 0, 0, 48, 83, 83, 99, 118, 118, 135, 135, 186, 200, 200, 223, 270, 270, 301, 359, 359, 430, 430, 444, 461, 461, 488, 606, 618, 618, 740], "ζ = 1/8*": [-6, 9, 10, 48, 82, 84, 99, 118, 118, 133, 137, 186, 194, 206, 222, 268, 271, 302, 355, 363, 426, 433, 444, 460, 462, 488, 606, 617, 619, 740], "ζ = 3/4*": [25, 37, 39, 55, 66, 77, 101, 112, 112, 130, 142, 175, 185, 211, 222, 263, 270, 307, 346, 379, 402, 436, 444, 459, 466, 492, 604, 616, 625, 741], "ζ = 3/2": [39, 42, 42, 61, 61, 70, 106, 106, 109, 133, 133, 183, 198, 201, 201, 261, 261, 313, 359, 359, 419, 419, 446, 464, 464, 496, 602, 622, 622, 741]}}, "density_of_states": {"bin_width_cm-1": 40, "percent_of_modes": [5, 12, 11, 7, 6, 7, 3, 7, 4, 4, 9, 5, 4, 3, 1, 3, 2, 2, 3], "percent_imaginary": 1.2}, "mean_frequency_cm-1": null, "zero_point_energy_meV_per_atom": null, "vibrational_entropy_J_per_K_mol_atoms": null, "isochoric_heat_capacity_J_per_K_mol_atoms": null}, "structure": {"cell": {"a": 5.808, "c": 14.346}, "sites": [["Ag", "3a", 0, 0, 0], ["Bi", "3a", 0, 0, 0.2533], ["Bi", "3a", 0, 0, 0.75], ["V", "3a", 0, 0, 0.4692], ["O", "9b", 0.0064, 0.7453, 0.3638], ["O", "9b", 0.0592, 0.2946, 0.5225]], "relaxed_in": "r²SCAN", "starting_structure": "a calculated one from the Alexandria database"}, "ground_state": {"method": "r²SCAN", "program": "our DFT code", "energy_above_hull_meV_per_atom": 89, "magnetic_order": "none"}, "notes_on_the_results": {"notes": ["There are imaginary modes at 2 of the 4 wavevectors that were calculated. The lowest calculated mode is 42i cm⁻¹ at q = (0, 1/2, 1). It has 51% of its kinetic energy on Bi, 27% on O and 17% on Ag. O moves furthest. So the crystal would distort at 0 K, unless zero-point motion prevents it. Heat can make such a structure stable, which harmonic phonons can't show.", "The sums over the modes don't count as values, since they need every mode to be real. With every imaginary mode, which is 1.2% of all, taken as a real one of the same size, the sums over the zone give a mean frequency of 285 cm⁻¹, a zero-point energy of 53.1 meV per atom, and at 298 K an entropy of 28.4 and a heat capacity of 20.5 J/(K·mol of atoms). The lowest gap in the spectrum runs from 240 to 260 cm⁻¹.", "The remaining notes are on the crystal's structure and ground state.", "By learned potentials' estimate, a mixture with Bi₃VO₇ (from OQMD, space group P-1), which is large and not calculated here, lies about 6 meV per atom below the lowest calculated mixture of competing phases. That is too little for an estimate to count, so the energy above the hull may be too low. The estimate rests on a structure that a learned potential relaxed, and DFT didn't."]}, "run_times": {"this_property": ["Our DFT code, r²SCAN single point, 21 runs (10 atoms, 6×6×6 k-mesh): 36 to 57 s each on 4 vCPUs (Intel Xeon), summing to 15 min.", "Our DFT code, r²SCAN single point, 72 runs (20 atoms, 108 k-points): 15 to 48 s each on 16 vCPUs, summing to 32 min.", "Our DFT code, r²SCAN DFPT permittivity and Born charges with their ground state (10 atoms, 5×5×5 k-mesh, further k-points of its own for the field's response): 13 s on 16 vCPUs (Intel Xeon).", "phonopy, phonon spectrum and thermal properties from given force constants (10 atoms): 4 s on 4 vCPUs (AMD EPYC).", "phonopy, phonon density of states from given force constants (10 atoms): 2 s on 4 vCPUs (AMD EPYC).", "phonopy, phonon dispersion from given force constants (10 atoms): 1 s on 4 vCPUs (AMD EPYC).", "Together these used 9.5 vCPU-hours."]}}